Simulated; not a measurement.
{"material": "amorphous La₀.₅Ti₀.₅O₁.₀₇N₀.₄₆ on GaN", "family": "amorphous insulators on GaN and silicon carbide", "design": {"channel": "GaN", "host": "La", "guest": "Ti", "share": 0.5, "nitrogen": 0.3}, "what": "one periodic stack of amorphous La₀.₅Ti₀.₅O₁.₀₇N₀.₄₆ and GaN(0001), with two interfaces", "formula": "Ga120La21Ti21H18N141O51", "method": "Quenched from the melt with the learned potential PET-MAD, and partly relaxed in r²SCAN with the channel's inner planes held. The barriers use this stack's line-up, HSE06 edges for the channel, and dielectric-dependent PBE0 edges for the vibrating glass. The channel is two mirrored halves, whose backs are capped with hydrogen and face each other across a gap.", "check_against_measurements": {"summary": "Barriers for holes were compared with 18 photoemission values from three groups, mostly of simple oxides on GaN. A change of insulator within one group's values was 0.63 eV off, against 1.03 eV for predicting no change, but among the metal oxides alone it was hardly better than predicting no change. Barriers for electrons failed the same check (1.6 eV off, no better than no change), and oxynitrides, the interface's own dipole and the other properties are unchecked.", "properties": {"barrier for holes": {"bar": "missed, with an error in a change of 0.63 eV, where 0.5 was allowed and predicting no change gives 1.03", "least_change_taken_as_resolved": "0.65 eV"}}, "failed": {"barrier for electrons": "an error in a change of 1.63 eV, against a bar of 0.50 and 1.60 for predicting no change"}}, "known_limit": "Against 12 measured cases on GaN and SiC, ten of this method's conduction edges were within about 0.8 eV, as often high as low. MgO's was about 3 eV too low, and that of an oxide of Al and Ti 1.5 eV too high. So a change in the barrier for electrons between insulators was no better than predicting none.", "caveats": ["By our own rule, a cell is partly crystallised if its cations' strongest Bragg peak is over half a perfect crystal's. Glassy ones have 0.15 to 0.4 of it, and some lie between.", "The hybrid's gaps of these glasses can miss those of real films by about 2 eV either way. Silica's is 9.9 eV against a measured 8.9 (Afanas'ev and Stesmans, 2000), and MgO's barriers on GaN are 2.3 eV for holes and 0.1 for electrons, against a measured 1.2 and 2.8 (Supardan and colleagues, 2019)."], "against_photoemission": "This very pair wasn't compared. In the check's La₂O₃ on GaN, the barrier for holes is 0.97 eV below one group's measured value. In the check's TiO₂ on GaN, the insulator's conduction edge over the channel's valence edge is 0.53 eV above one group's measured value, and the barrier for holes is 0.34 eV above one group's measured value. Nitrogen moves the valence edge, and this design may miss by another amount.", "quench_ps": 13.8, "partly_crystallised": false, "strongest_bragg_peak_of_the_cations": 0.201, "barriers_ev": {"electrons": 1.128, "holes": -0.467}, "r2scan_gap_at_one_k_point_ev": 1.458, "largest_force_left_ev_angstrom": 0.172, "structure_from_learned_potential": {"lattice_angstrom": [[9.567, 5.524, 0.0], [-9.567, 5.524, 0.0], [0.0, 0.0, 46.863]], "sites_fractional": [["Ga", 0.9891, 0.4912, 0.5974], ["Ga", 0.1668, 0.84, 0.5987], ["Ga", 0.0067, 0.0039, 0.5982], ["Ga", 0.1689, 0.3369, 0.6001], ["Ga", 0.3236, 0.6643, 0.6006], ["Ga", 0.3372, 0.1751, 0.5975], ["Ga", 0.5094, 0.5057, 0.5991], ["Ga", 0.6773, 0.8341, 0.601], ["Ga", 0.5039, 0.002, 0.5919], ["Ga", 0.6623, 0.3307, 0.5974], ["Ga", 0.8394, 0.6684, 0.5984], ["Ga", 0.8397, 0.1652, 0.597], ["N", 0.1602, 0.6673, 0.586], ["N", 0.3373, 0.0046, 0.5852], ["N", 0.1699, 0.1726, 0.5847], ["N", 0.3384, 0.5055, 0.5866], ["N", 0.5007, 0.8305, 0.5883], ["N", 0.5009, 0.3376, 0.5835], ["N", 0.6728, 0.6705, 0.5845], ["N", 0.8366, 0.9984, 0.5842], ["N", 0.6722, 0.1669, 0.5841], ["N", 0.8279, 0.4965, 0.5843], ["N", 0.003, 0.8374, 0.5841], ["N", 0.0024, 0.3322, 0.5839], ["Ga", 0.1657, 0.6668, 0.5437], ["Ga", 0.3321, 0.0006, 0.5425], ["Ga", 0.1665, 0.1679, 0.5433], ["Ga", 0.3341, 0.5001, 0.5442], ["Ga", 0.5005, 0.8305, 0.5435], ["Ga", 0.5, 0.3344, 0.5427], ["Ga", 0.6675, 0.667, 0.5434], ["Ga", 0.8337, 0.999, 0.5431], ["Ga", 0.6692, 0.1685, 0.5421], ["Ga", 0.8327, 0.5, 0.5429], ["Ga", 0.9998, 0.8338, 0.5429], ["Ga", 0.001, 0.333, 0.5428], ["N", 0.0, 0.5, 0.5296], ["N", 0.1667, 0.8333, 0.5296], ["N", 0.0, 0.0, 0.5296], ["N", 0.1667, 0.3333, 0.5296], ["N", 0.3333, 0.6667, 0.5296], ["N", 0.3333, 0.1667, 0.5296], ["N", 0.5, 0.5, 0.5296], ["N", 0.6667, 0.8333, 0.5296], ["N", 0.5, 0.0, 0.5296], ["N", 0.6667, 0.3333, 0.5296], ["N", 0.8333, 0.6667, 0.5296], ["N", 0.8333, 0.1667, 0.5296], ["Ga", 0.0, 0.5, 0.4879], ["Ga", 0.1667, 0.8333, 0.4879], ["Ga", 0.0, 0.0, 0.4879], ["Ga", 0.1667, 0.3333, 0.4879], ["Ga", 0.3333, 0.6667, 0.4879], ["Ga", 0.3333, 0.1667, 0.4879], ["Ga", 0.5, 0.5, 0.4879], ["Ga", 0.6667, 0.8333, 0.4879], ["Ga", 0.5, 0.0, 0.4879], ["Ga", 0.6667, 0.3333, 0.4879], ["Ga", 0.8333, 0.6667, 0.4879], ["Ga", 0.8333, 0.1667, 0.4879], ["N", 0.1667, 0.6667, 0.4742], ["N", 0.3333, 1.0, 0.4742], ["N", 0.1667, 0.1667, 0.4742], ["N", 0.3333, 0.5, 0.4742], ["N", 0.5, 0.8333, 0.4742], ["N", 0.5, 0.3333, 0.4742], ["N", 0.6667, 0.6667, 0.4742], ["N", 0.8333, 1.0, 0.4742], ["N", 0.6667, 0.1667, 0.4742], ["N", 0.8333, 0.5, 0.4742], ["N", 0.0, 0.8333, 0.4742], ["N", 1.0, 0.3333, 0.4742], ["Ga", 0.1667, 0.6667, 0.4325], ["Ga", 0.3333, 1.0, 0.4325], ["Ga", 0.1667, 0.1667, 0.4325], ["Ga", 0.3333, 0.5, 0.4325], ["Ga", 0.5, 0.8333, 0.4325], ["Ga", 0.5, 0.3333, 0.4325], ["Ga", 0.6667, 0.6667, 0.4325], ["Ga", 0.8333, 1.0, 0.4325], ["Ga", 0.6667, 0.1667, 0.4325], ["Ga", 0.8333, 0.5, 0.4325], ["Ga", 0.0, 0.8333, 0.4325], ["Ga", 1.0, 0.3333, 0.4325], ["N", 0.0, 0.5, 0.4188], ["N", 0.1667, 0.8333, 0.4188], ["N", 0.0, 0.0, 0.4188], ["N", 0.1667, 0.3333, 0.4188], ["N", 0.3333, 0.6667, 0.4188], ["N", 0.3333, 0.1667, 0.4188], ["N", 0.5, 0.5, 0.4188], ["N", 0.6667, 0.8333, 0.4188], ["N", 0.5, 0.0, 0.4188], ["N", 0.6667, 0.3333, 0.4188], ["N", 0.8333, 0.6667, 0.4188], ["N", 0.8333, 0.1667, 0.4188], ["Ga", 0.0, 0.5, 0.377], ["Ga", 0.1667, 0.8333, 0.377], ["Ga", 0.0, 0.0, 0.377], ["Ga", 0.1667, 0.3333, 0.377], ["Ga", 0.3333, 0.6667, 0.377], ["Ga", 0.3333, 0.1667, 0.377], ["Ga", 0.5, 0.5, 0.377], ["Ga", 0.6667, 0.8333, 0.377], ["Ga", 0.5, 0.0, 0.377], ["Ga", 0.6667, 0.3333, 0.377], ["Ga", 0.8333, 0.6667, 0.377], ["Ga", 0.8333, 0.1667, 0.377], ["N", 0.1667, 0.6667, 0.3634], ["N", 0.3333, 1.0, 0.3634], ["N", 0.1667, 0.1667, 0.3634], ["N", 0.3333, 0.5, 0.3634], ["N", 0.5, 0.8333, 0.3634], ["N", 0.5, 0.3333, 0.3634], ["N", 0.6667, 0.6667, 0.3634], ["N", 0.8333, 1.0, 0.3634], ["N", 0.6667, 0.1667, 0.3634], ["N", 0.8333, 0.5, 0.3634], ["N", 0.0, 0.8333, 0.3634], ["N", 1.0, 0.3333, 0.3634], ["H", 0.3333, 1.0, 0.3416], ["H", 0.1667, 0.1667, 0.3416], ["H", 0.3333, 0.5, 0.3416], ["H", 0.5, 0.8333, 0.3416], ["H", 0.6667, 0.6667, 0.3416], ["H", 0.6667, 0.1667, 0.3416], ["H", 0.8333, 0.5, 0.3416], ["H", 0.0, 0.8333, 0.3416], ["H", 1.0, 0.3333, 0.3416], ["Ga", 0.9945, 0.4981, 0.9958], ["Ga", 0.1665, 0.8338, 0.008], ["Ga", 0.997, 0.9983, 0.0032], ["Ga", 0.1632, 0.3299, 0.0017], ["Ga", 0.3301, 0.6641, 0.9983], ["Ga", 0.3322, 0.1702, 0.9981], ["Ga", 0.4988, 0.5003, 0.0087], ["Ga", 0.666, 0.8336, 0.9968], ["Ga", 0.5, 0.9974, 0.9981], ["Ga", 0.6627, 0.3309, 0.9984], ["Ga", 0.8305, 0.6609, 0.9977], ["Ga", 0.8315, 0.1681, 0.0002], ["N", 0.1629, 0.6632, 0.0128], ["N", 0.3344, 0.0033, 0.013], ["N", 0.1654, 0.164, 0.0148], ["N", 0.33, 0.4989, 0.0143], ["N", 0.4982, 0.8294, 0.0125], ["N", 0.4978, 0.3317, 0.0143], ["N", 0.6674, 0.6684, 0.0135], ["N", 0.8296, 0.9997, 0.0135], ["N", 0.6622, 0.1643, 0.0134], ["N", 0.8306, 0.4978, 0.013], ["N", 0.9963, 0.8294, 0.0144], ["N", 0.9989, 0.336, 0.0134], ["Ga", 0.1655, 0.6633, 0.0556], ["Ga", 0.3361, 0.0026, 0.0558], ["Ga", 0.1673, 0.1667, 0.056], ["Ga", 0.3312, 0.5001, 0.0566], ["Ga", 0.5003, 0.833, 0.0544], ["Ga", 0.5004, 0.3312, 0.0563], ["Ga", 0.6694, 0.6696, 0.0559], ["Ga", 0.8318, 0.0003, 0.0554], ["Ga", 0.6661, 0.1664, 0.055], ["Ga", 0.8334, 0.4996, 0.0545], ["Ga", 0.9979, 0.8322, 0.0566], ["Ga", 0.9991, 0.334, 0.0551], ["N", 0.0, 0.5, 0.0691], ["N", 0.1667, 0.8333, 0.0691], ["N", 0.0, 0.0, 0.0691], ["N", 0.1667, 0.3333, 0.0691], ["N", 0.3333, 0.6667, 0.0691], ["N", 0.3333, 0.1667, 0.0691], ["N", 0.5, 0.5, 0.0691], ["N", 0.6667, 0.8333, 0.0691], ["N", 0.5, 0.0, 0.0691], ["N", 0.6667, 0.3333, 0.0691], ["N", 0.8333, 0.6667, 0.0691], ["N", 0.8333, 0.1667, 0.0691], ["Ga", 0.0, 0.5, 0.1108], ["Ga", 0.1667, 0.8333, 0.1108], ["Ga", 0.0, 0.0, 0.1108], ["Ga", 0.1667, 0.3333, 0.1108], ["Ga", 0.3333, 0.6667, 0.1108], ["Ga", 0.3333, 0.1667, 0.1108], ["Ga", 0.5, 0.5, 0.1108], ["Ga", 0.6667, 0.8333, 0.1108], ["Ga", 0.5, 0.0, 0.1108], ["Ga", 0.6667, 0.3333, 0.1108], ["Ga", 0.8333, 0.6667, 0.1108], ["Ga", 0.8333, 0.1667, 0.1108], ["N", 0.1667, 0.6667, 0.1245], ["N", 0.3333, 1.0, 0.1245], ["N", 0.1667, 0.1667, 0.1245], ["N", 0.3333, 0.5, 0.1245], ["N", 0.5, 0.8333, 0.1245], ["N", 0.5, 0.3333, 0.1245], ["N", 0.6667, 0.6667, 0.1245], ["N", 0.8333, 1.0, 0.1245], ["N", 0.6667, 0.1667, 0.1245], ["N", 0.8333, 0.5, 0.1245], ["N", 0.0, 0.8333, 0.1245], ["N", 1.0, 0.3333, 0.1245], ["Ga", 0.1667, 0.6667, 0.1663], ["Ga", 0.3333, 1.0, 0.1663], ["Ga", 0.1667, 0.1667, 0.1663], ["Ga", 0.3333, 0.5, 0.1663], ["Ga", 0.5, 0.8333, 0.1663], ["Ga", 0.5, 0.3333, 0.1663], ["Ga", 0.6667, 0.6667, 0.1663], ["Ga", 0.8333, 1.0, 0.1663], ["Ga", 0.6667, 0.1667, 0.1663], ["Ga", 0.8333, 0.5, 0.1663], ["Ga", 0.0, 0.8333, 0.1663], ["Ga", 1.0, 0.3333, 0.1663], ["N", 0.0, 0.5, 0.1799], ["N", 0.1667, 0.8333, 0.1799], ["N", 0.0, 0.0, 0.1799], ["N", 0.1667, 0.3333, 0.1799], ["N", 0.3333, 0.6667, 0.1799], ["N", 0.3333, 0.1667, 0.1799], ["N", 0.5, 0.5, 0.1799], ["N", 0.6667, 0.8333, 0.1799], ["N", 0.5, 0.0, 0.1799], ["N", 0.6667, 0.3333, 0.1799], ["N", 0.8333, 0.6667, 0.1799], ["N", 0.8333, 0.1667, 0.1799], ["Ga", 0.0, 0.5, 0.2217], ["Ga", 0.1667, 0.8333, 0.2217], ["Ga", 0.0, 0.0, 0.2217], ["Ga", 0.1667, 0.3333, 0.2217], ["Ga", 0.3333, 0.6667, 0.2217], ["Ga", 0.3333, 0.1667, 0.2217], ["Ga", 0.5, 0.5, 0.2217], ["Ga", 0.6667, 0.8333, 0.2217], ["Ga", 0.5, 0.0, 0.2217], ["Ga", 0.6667, 0.3333, 0.2217], ["Ga", 0.8333, 0.6667, 0.2217], ["Ga", 0.8333, 0.1667, 0.2217], ["N", 0.1667, 0.6667, 0.2353], ["N", 0.3333, 1.0, 0.2353], ["N", 0.1667, 0.1667, 0.2353], ["N", 0.3333, 0.5, 0.2353], ["N", 0.5, 0.8333, 0.2353], ["N", 0.5, 0.3333, 0.2353], ["N", 0.6667, 0.6667, 0.2353], ["N", 0.8333, 1.0, 0.2353], ["N", 0.6667, 0.1667, 0.2353], ["N", 0.8333, 0.5, 0.2353], ["N", 0.0, 0.8333, 0.2353], ["N", 1.0, 0.3333, 0.2353], ["H", 0.3333, 1.0, 0.2571], ["H", 0.1667, 0.1667, 0.2571], ["H", 0.3333, 0.5, 0.2571], ["H", 0.5, 0.8333, 0.2571], ["H", 0.6667, 0.6667, 0.2571], ["H", 0.6667, 0.1667, 0.2571], ["H", 0.8333, 0.5, 0.2571], ["H", 0.0, 0.8333, 0.2571], ["H", 1.0, 0.3333, 0.2571], ["O", 0.2704, 0.6478, 0.6399], ["N", 0.0853, 0.4867, 0.8176], ["O", 0.1617, 0.1062, 0.692], ["O", 0.0285, 0.0335, 0.6376], ["O", 0.5588, 0.2347, 0.7977], ["N", 0.7781, 0.4882, 0.9045], ["Ti", 0.5206, 0.3454, 0.6589], ["La", 0.4842, 0.8018, 0.9304], ["N", 0.5553, 0.5178, 0.6391], ["Ti", 0.413, 0.0019, 0.7051], ["O", 0.5294, 0.3527, 0.7368], ["N", 0.6868, 0.8399, 0.9564], ["La", 0.1066, 0.2653, 0.8254], ["O", 0.1661, 0.7785, 0.7903], ["N", 0.9808, 0.4907, 0.9551], ["N", 0.2252, 0.8951, 0.6919], ["O", 0.0003, 0.9918, 0.9628], ["La", 0.6851, 0.0498, 0.8602], ["O", 0.4991, 0.949, 0.8914], ["Ti", 0.0058, 0.0238, 0.893], ["Ti", 0.1569, 0.136, 0.7652], ["O", 0.8487, 0.0615, 0.6916], ["O", 0.9513, 0.8367, 0.6855], ["La", 0.5658, 0.4451, 0.9293], ["Ti", 0.8235, 0.3856, 0.8807], ["La", 0.8252, 0.3433, 0.8097], ["O", 0.2601, 0.8259, 0.9134], ["Ti", 0.364, 0.2454, 0.7158], ["N", 0.718, 0.8335, 0.6411], ["N", 0.3535, 0.9916, 0.8441], ["La", 0.0227, 0.2784, 0.7256], ["O", 0.1621, 0.3102, 0.9627], ["O", 0.8269, 0.128, 0.6361], ["O", 0.6002, 0.9552, 0.8129], ["O", 0.3214, 0.3972, 0.8522], ["O", 0.2547, 0.3017, 0.739], ["O", 0.0159, 0.7395, 0.7326], ["O", 0.6837, 0.4232, 0.6784], ["O", 0.0467, 0.0507, 0.8561], ["Ti", 0.0306, 0.756, 0.6623], ["Ti", 0.0909, 0.5813, 0.8545], ["La", 0.1988, 0.6813, 0.7183], ["O", 0.1749, 0.8885, 0.6373], ["O", 0.4714, 0.2771, 0.8964], ["O", 0.4014, 0.3783, 0.6872], ["Ti", 0.8053, 0.3425, 0.942], ["O", 0.2722, 0.0704, 0.7374], ["La", 0.1214, 0.9143, 0.8271], ["O", 0.8477, 0.7797, 0.8183], ["N", 0.2209, 0.1341, 0.8], ["O", 0.8297, 0.1893, 0.9606], ["O", 0.0047, 0.9681, 0.7476], ["O", 0.5251, 0.4964, 0.7911], ["La", 0.8607, 0.7417, 0.7713], ["Ti", 0.3111, 0.8442, 0.8728], ["O", 0.3125, 0.6359, 0.9598], ["Ti", 0.399, 0.5659, 0.8694], ["La", 0.45, 0.2367, 0.8474], ["O", 0.0412, 0.2103, 0.7734], ["La", 0.6405, 0.8705, 0.7176], ["N", 0.3703, 0.6868, 0.7857], ["Ti", 0.8702, 0.007, 0.6555], ["O", 0.903, 0.8179, 0.9045], ["N", 0.8795, 0.6748, 0.6379], ["O", 0.8803, 0.1982, 0.8331], ["N", 0.7726, 0.4898, 0.7702], ["La", 0.4057, 0.5421, 0.7538], ["O", 0.4819, 0.9743, 0.9595], ["Ti", 0.153, 0.1471, 0.9451], ["O", 0.7997, 0.9761, 0.8979], ["Ti", 0.1076, 0.49, 0.6547], ["O", 0.1671, 0.3758, 0.6384], ["N", 0.3089, 0.6744, 0.862], ["O", 0.4083, 0.5503, 0.9084], ["Ti", 0.2443, 0.0601, 0.6644], ["N", 0.0243, 0.4804, 0.8881], ["O", 0.4452, 0.9372, 0.7391], ["La", 0.4067, 0.5718, 0.6703], ["N", 0.4316, 0.1624, 0.6856], ["O", 0.66, 0.7565, 0.7591], ["O", 0.6737, 0.256, 0.8533], ["O", 0.6511, 0.6806, 0.6923], ["N", 0.0377, 0.1874, 0.9143], ["Ti", 0.1793, 0.6144, 0.7887], ["N", 0.1006, 0.7542, 0.8642], ["La", 0.0212, 0.6848, 0.9209], ["Ti", 0.8419, 0.833, 0.9434], ["O", 0.4143, 0.6797, 0.714], ["O", 0.3361, 0.1995, 0.6367], ["O", 0.8723, 0.5086, 0.8455], ["O", 0.0345, 0.6069, 0.6795], ["O", 0.8397, 0.3151, 0.7129], ["La", 0.8078, 0.4986, 0.7192], ["N", 0.8363, 0.6812, 0.9579], ["O", 0.5856, 0.6581, 0.8575], ["O", 0.1245, 0.5103, 0.7532], ["O", 0.9453, 0.4272, 0.6353], ["N", 0.327, 0.188, 0.9583], ["La", 0.1595, 0.4531, 0.9275], ["O", 0.1563, 0.4628, 0.6915], ["N", 0.788, 0.2276, 0.9067], ["O", 0.6044, 0.2646, 0.6339], ["N", 0.6463, 0.3252, 0.9582], ["La", 0.4056, 0.0757, 0.9253], ["Ti", 0.5853, 0.3838, 0.7756], ["La", 0.4216, 0.9617, 0.7903], ["O", 0.1626, 0.0423, 0.9129], ["La", 0.7256, 0.213, 0.6694], ["O", 0.5469, 0.9851, 0.6853], ["Ti", 0.088, 0.9204, 0.7169], ["La", 0.5849, 0.7453, 0.81], ["Ti", 0.8482, 0.1189, 0.9246], ["Ti", 0.724, 0.6763, 0.657], ["La", 0.8108, 0.6708, 0.8626]]}, "structure_after_r2scan": {"lattice_angstrom": [[9.567, 5.524, 0.0], [-9.567, 5.524, 0.0], [0.0, 0.0, 46.863]], "sites_fractional": [["Ga", 0.9902, 0.4911, 0.5974], ["Ga", 0.1685, 0.8397, 0.5991], ["Ga", 0.005, 0.0031, 0.5982], ["Ga", 0.1687, 0.3365, 0.6003], ["Ga", 0.3243, 0.6638, 0.6007], ["Ga", 0.3366, 0.1731, 0.5984], ["Ga", 0.5092, 0.5032, 0.5989], ["Ga", 0.6745, 0.8327, 0.6017], ["Ga", 0.5048, 0.0045, 0.5928], ["Ga", 0.6628, 0.3281, 0.5979], ["Ga", 0.8417, 0.6684, 0.5985], ["Ga", 0.8372, 0.1655, 0.5974], ["N", 0.1608, 0.6667, 0.586], ["N", 0.3371, 0.004, 0.585], ["N", 0.1699, 0.1718, 0.5851], ["N", 0.3386, 0.5049, 0.5863], ["N", 0.5, 0.8314, 0.5881], ["N", 0.5009, 0.3349, 0.5837], ["N", 0.6738, 0.6705, 0.5848], ["N", 0.8345, 0.9977, 0.5846], ["N", 0.6723, 0.1667, 0.5833], ["N", 0.828, 0.4956, 0.5844], ["N", 0.0051, 0.8379, 0.5842], ["N", 0.002, 0.331, 0.584], ["Ga", 0.1657, 0.6667, 0.5439], ["Ga", 0.3323, 0.0007, 0.5428], ["Ga", 0.1667, 0.1679, 0.5436], ["Ga", 0.334, 0.5001, 0.5443], ["Ga", 0.5005, 0.831, 0.5439], ["Ga", 0.5, 0.334, 0.543], ["Ga", 0.6678, 0.6673, 0.5437], ["Ga", 0.8333, 0.999, 0.5435], ["Ga", 0.669, 0.1683, 0.5421], ["Ga", 0.8324, 0.4997, 0.5431], ["Ga", 0.0002, 0.834, 0.5432], ["Ga", 0.0008, 0.3327, 0.543], ["N", 0.0, 0.5, 0.5296], ["N", 0.1667, 0.8333, 0.5296], ["N", 0.0, 0.0, 0.5296], ["N", 0.1667, 0.3333, 0.5296], ["N", 0.3333, 0.6667, 0.5296], ["N", 0.3333, 0.1667, 0.5296], ["N", 0.5, 0.5, 0.5296], ["N", 0.6667, 0.8333, 0.5296], ["N", 0.5, 0.0, 0.5296], ["N", 0.6667, 0.3333, 0.5296], ["N", 0.8333, 0.6667, 0.5296], ["N", 0.8333, 0.1667, 0.5296], ["Ga", 0.0, 0.5, 0.4879], ["Ga", 0.1667, 0.8333, 0.4879], ["Ga", 0.0, 0.0, 0.4879], ["Ga", 0.1667, 0.3333, 0.4879], ["Ga", 0.3333, 0.6667, 0.4879], ["Ga", 0.3333, 0.1667, 0.4879], ["Ga", 0.5, 0.5, 0.4879], ["Ga", 0.6667, 0.8333, 0.4879], ["Ga", 0.5, 0.0, 0.4879], ["Ga", 0.6667, 0.3333, 0.4879], ["Ga", 0.8333, 0.6667, 0.4879], ["Ga", 0.8333, 0.1667, 0.4879], ["N", 0.1667, 0.6667, 0.4742], ["N", 0.3333, 1.0, 0.4742], ["N", 0.1667, 0.1667, 0.4742], ["N", 0.3333, 0.5, 0.4742], ["N", 0.5, 0.8333, 0.4742], ["N", 0.5, 0.3333, 0.4742], ["N", 0.6667, 0.6667, 0.4742], ["N", 0.8333, 1.0, 0.4742], ["N", 0.6667, 0.1667, 0.4742], ["N", 0.8333, 0.5, 0.4742], ["N", 0.0, 0.8333, 0.4742], ["N", 1.0, 0.3333, 0.4742], ["Ga", 0.1667, 0.6667, 0.4325], ["Ga", 0.3333, 1.0, 0.4325], ["Ga", 0.1667, 0.1667, 0.4325], ["Ga", 0.3333, 0.5, 0.4325], ["Ga", 0.5, 0.8333, 0.4325], ["Ga", 0.5, 0.3333, 0.4325], ["Ga", 0.6667, 0.6667, 0.4325], ["Ga", 0.8333, 1.0, 0.4325], ["Ga", 0.6667, 0.1667, 0.4325], ["Ga", 0.8333, 0.5, 0.4325], ["Ga", 0.0, 0.8333, 0.4325], ["Ga", 1.0, 0.3333, 0.4325], ["N", 0.0, 0.5, 0.4188], ["N", 0.1667, 0.8333, 0.4188], ["N", 0.0, 0.0, 0.4188], ["N", 0.1667, 0.3333, 0.4188], ["N", 0.3333, 0.6667, 0.4188], ["N", 0.3333, 0.1667, 0.4188], ["N", 0.5, 0.5, 0.4188], ["N", 0.6667, 0.8333, 0.4188], ["N", 0.5, 0.0, 0.4188], ["N", 0.6667, 0.3333, 0.4188], ["N", 0.8333, 0.6667, 0.4188], ["N", 0.8333, 0.1667, 0.4188], ["Ga", 0.0, 0.5, 0.377], ["Ga", 0.1667, 0.8333, 0.377], ["Ga", 0.0, 0.0, 0.377], ["Ga", 0.1667, 0.3333, 0.377], ["Ga", 0.3333, 0.6667, 0.377], ["Ga", 0.3333, 0.1667, 0.377], ["Ga", 0.5, 0.5, 0.377], ["Ga", 0.6667, 0.8333, 0.377], ["Ga", 0.5, 0.0, 0.377], ["Ga", 0.6667, 0.3333, 0.377], ["Ga", 0.8333, 0.6667, 0.377], ["Ga", 0.8333, 0.1667, 0.377], ["N", 0.1667, 0.6667, 0.3634], ["N", 0.3333, 1.0, 0.3634], ["N", 0.1667, 0.1667, 0.3634], ["N", 0.3333, 0.5, 0.3634], ["N", 0.5, 0.8333, 0.3634], ["N", 0.5, 0.3333, 0.3634], ["N", 0.6667, 0.6667, 0.3634], ["N", 0.8333, 1.0, 0.3634], ["N", 0.6667, 0.1667, 0.3634], ["N", 0.8333, 0.5, 0.3634], ["N", 0.0, 0.8333, 0.3634], ["N", 1.0, 0.3333, 0.3634], ["H", 0.3333, 1.0, 0.3416], ["H", 0.1667, 0.1667, 0.3416], ["H", 0.3333, 0.5, 0.3416], ["H", 0.5, 0.8333, 0.3416], ["H", 0.6667, 0.6667, 0.3416], ["H", 0.6667, 0.1667, 0.3416], ["H", 0.8333, 0.5, 0.3416], ["H", 0.0, 0.8333, 0.3416], ["H", 1.0, 0.3333, 0.3416], ["Ga", 0.995, 0.498, 0.9956], ["Ga", 0.1666, 0.8344, 0.0074], ["Ga", 0.9968, 0.9991, 0.0032], ["Ga", 0.1626, 0.3298, 0.0014], ["Ga", 0.3309, 0.6643, 0.9985], ["Ga", 0.3325, 0.1711, 0.998], ["Ga", 0.4984, 0.5001, 0.0084], ["Ga", 0.6663, 0.8337, 0.9972], ["Ga", 0.5007, 0.998, 0.9983], ["Ga", 0.6633, 0.3314, 0.998], ["Ga", 0.8312, 0.6611, 0.9982], ["Ga", 0.8316, 0.1689, 0.9997], ["N", 0.1636, 0.6643, 0.0128], ["N", 0.3345, 0.0036, 0.0132], ["N", 0.1654, 0.1644, 0.015], ["N", 0.3299, 0.4984, 0.0145], ["N", 0.4983, 0.8297, 0.013], ["N", 0.4985, 0.3323, 0.0144], ["N", 0.6672, 0.6677, 0.0138], ["N", 0.83, 0.0009, 0.0138], ["N", 0.6631, 0.1651, 0.0135], ["N", 0.8313, 0.4976, 0.0132], ["N", 0.9971, 0.8307, 0.0146], ["N", 0.9987, 0.3359, 0.0135], ["Ga", 0.1655, 0.6635, 0.0552], ["Ga", 0.336, 0.0026, 0.0554], ["Ga", 0.1672, 0.1667, 0.0557], ["Ga", 0.3311, 0.4999, 0.0562], ["Ga", 0.5003, 0.8332, 0.0543], ["Ga", 0.5006, 0.3313, 0.056], ["Ga", 0.6692, 0.6695, 0.0557], ["Ga", 0.8318, 0.0007, 0.0552], ["Ga", 0.6664, 0.1666, 0.0547], ["Ga", 0.8334, 0.4993, 0.0543], ["Ga", 0.998, 0.8326, 0.0563], ["Ga", 0.9988, 0.3338, 0.0547], ["N", 0.0, 0.5, 0.0691], ["N", 0.1667, 0.8333, 0.0691], ["N", 0.0, 0.0, 0.0691], ["N", 0.1667, 0.3333, 0.0691], ["N", 0.3333, 0.6667, 0.0691], ["N", 0.3333, 0.1667, 0.0691], ["N", 0.5, 0.5, 0.0691], ["N", 0.6667, 0.8333, 0.0691], ["N", 0.5, 0.0, 0.0691], ["N", 0.6667, 0.3333, 0.0691], ["N", 0.8333, 0.6667, 0.0691], ["N", 0.8333, 0.1667, 0.0691], ["Ga", 0.0, 0.5, 0.1108], ["Ga", 0.1667, 0.8333, 0.1108], ["Ga", 0.0, 0.0, 0.1108], ["Ga", 0.1667, 0.3333, 0.1108], ["Ga", 0.3333, 0.6667, 0.1108], ["Ga", 0.3333, 0.1667, 0.1108], ["Ga", 0.5, 0.5, 0.1108], ["Ga", 0.6667, 0.8333, 0.1108], ["Ga", 0.5, 0.0, 0.1108], ["Ga", 0.6667, 0.3333, 0.1108], ["Ga", 0.8333, 0.6667, 0.1108], ["Ga", 0.8333, 0.1667, 0.1108], ["N", 0.1667, 0.6667, 0.1245], ["N", 0.3333, 1.0, 0.1245], ["N", 0.1667, 0.1667, 0.1245], ["N", 0.3333, 0.5, 0.1245], ["N", 0.5, 0.8333, 0.1245], ["N", 0.5, 0.3333, 0.1245], ["N", 0.6667, 0.6667, 0.1245], ["N", 0.8333, 1.0, 0.1245], ["N", 0.6667, 0.1667, 0.1245], ["N", 0.8333, 0.5, 0.1245], ["N", 0.0, 0.8333, 0.1245], ["N", 1.0, 0.3333, 0.1245], ["Ga", 0.1667, 0.6667, 0.1663], ["Ga", 0.3333, 1.0, 0.1663], ["Ga", 0.1667, 0.1667, 0.1663], ["Ga", 0.3333, 0.5, 0.1663], ["Ga", 0.5, 0.8333, 0.1663], ["Ga", 0.5, 0.3333, 0.1663], ["Ga", 0.6667, 0.6667, 0.1663], ["Ga", 0.8333, 1.0, 0.1663], ["Ga", 0.6667, 0.1667, 0.1663], ["Ga", 0.8333, 0.5, 0.1663], ["Ga", 0.0, 0.8333, 0.1663], ["Ga", 1.0, 0.3333, 0.1663], ["N", 0.0, 0.5, 0.1799], ["N", 0.1667, 0.8333, 0.1799], ["N", 0.0, 0.0, 0.1799], ["N", 0.1667, 0.3333, 0.1799], ["N", 0.3333, 0.6667, 0.1799], ["N", 0.3333, 0.1667, 0.1799], ["N", 0.5, 0.5, 0.1799], ["N", 0.6667, 0.8333, 0.1799], ["N", 0.5, 0.0, 0.1799], ["N", 0.6667, 0.3333, 0.1799], ["N", 0.8333, 0.6667, 0.1799], ["N", 0.8333, 0.1667, 0.1799], ["Ga", 0.0, 0.5, 0.2217], ["Ga", 0.1667, 0.8333, 0.2217], ["Ga", 0.0, 0.0, 0.2217], ["Ga", 0.1667, 0.3333, 0.2217], ["Ga", 0.3333, 0.6667, 0.2217], ["Ga", 0.3333, 0.1667, 0.2217], ["Ga", 0.5, 0.5, 0.2217], ["Ga", 0.6667, 0.8333, 0.2217], ["Ga", 0.5, 0.0, 0.2217], ["Ga", 0.6667, 0.3333, 0.2217], ["Ga", 0.8333, 0.6667, 0.2217], ["Ga", 0.8333, 0.1667, 0.2217], ["N", 0.1667, 0.6667, 0.2353], ["N", 0.3333, 1.0, 0.2353], ["N", 0.1667, 0.1667, 0.2353], ["N", 0.3333, 0.5, 0.2353], ["N", 0.5, 0.8333, 0.2353], ["N", 0.5, 0.3333, 0.2353], ["N", 0.6667, 0.6667, 0.2353], ["N", 0.8333, 1.0, 0.2353], ["N", 0.6667, 0.1667, 0.2353], ["N", 0.8333, 0.5, 0.2353], ["N", 0.0, 0.8333, 0.2353], ["N", 1.0, 0.3333, 0.2353], ["H", 0.3333, 1.0, 0.2571], ["H", 0.1667, 0.1667, 0.2571], ["H", 0.3333, 0.5, 0.2571], ["H", 0.5, 0.8333, 0.2571], ["H", 0.6667, 0.6667, 0.2571], ["H", 0.6667, 0.1667, 0.2571], ["H", 0.8333, 0.5, 0.2571], ["H", 0.0, 0.8333, 0.2571], ["H", 1.0, 0.3333, 0.2571], ["O", 0.2762, 0.6474, 0.6399], ["N", 0.0926, 0.4814, 0.819], ["O", 0.1823, 0.0996, 0.6937], ["O", 0.0115, 0.0235, 0.6372], ["O", 0.57, 0.2288, 0.7962], ["N", 0.7866, 0.4814, 0.9068], ["Ti", 0.5218, 0.3362, 0.658], ["La", 0.4844, 0.8003, 0.9304], ["N", 0.5533, 0.5096, 0.6383], ["Ti", 0.4138, 0.0039, 0.7144], ["O", 0.5392, 0.3685, 0.7363], ["N", 0.6878, 0.8406, 0.9574], ["La", 0.1094, 0.2633, 0.8276], ["O", 0.1683, 0.7665, 0.7942], ["N", 0.9842, 0.4908, 0.9553], ["N", 0.246, 0.8942, 0.6939], ["O", 0.9981, 0.9934, 0.9633], ["La", 0.6801, 0.0496, 0.8608], ["O", 0.5016, 0.9548, 0.8939], ["Ti", 0.0046, 0.0198, 0.8937], ["Ti", 0.1669, 0.1399, 0.7674], ["O", 0.8587, 0.0586, 0.6913], ["O", 0.9691, 0.8315, 0.6887], ["La", 0.5654, 0.4448, 0.9277], ["Ti", 0.8303, 0.3842, 0.8808], ["La", 0.832, 0.3411, 0.8106], ["O", 0.266, 0.8233, 0.916], ["Ti", 0.3753, 0.2475, 0.7158], ["N", 0.7015, 0.8272, 0.6424], ["N", 0.3627, 0.993, 0.8457], ["La", 0.0304, 0.2829, 0.7263], ["O", 0.1568, 0.3068, 0.9631], ["O", 0.8125, 0.1277, 0.6363], ["O", 0.6101, 0.953, 0.8137], ["O", 0.326, 0.3977, 0.8537], ["O", 0.2595, 0.2946, 0.7389], ["O", 0.0357, 0.7351, 0.7339], ["O", 0.6861, 0.4148, 0.6771], ["O", 0.0511, 0.0495, 0.8574], ["Ti", 0.0354, 0.757, 0.662], ["Ti", 0.0956, 0.582, 0.855], ["La", 0.2124, 0.6756, 0.719], ["O", 0.1828, 0.885, 0.6379], ["O", 0.4722, 0.2779, 0.8955], ["O", 0.4057, 0.3709, 0.6859], ["Ti", 0.8073, 0.3512, 0.941], ["O", 0.313, 0.0789, 0.7387], ["La", 0.1309, 0.9167, 0.8291], ["O", 0.8592, 0.7773, 0.8199], ["N", 0.2337, 0.1414, 0.8024], ["O", 0.8281, 0.1895, 0.9606], ["O", 0.0335, 0.9647, 0.7499], ["O", 0.5392, 0.4881, 0.7929], ["La", 0.8889, 0.7351, 0.7739], ["Ti", 0.3133, 0.8438, 0.8743], ["O", 0.3165, 0.6332, 0.9605], ["Ti", 0.406, 0.5687, 0.8695], ["La", 0.4553, 0.2432, 0.8453], ["O", 0.046, 0.205, 0.7745], ["La", 0.6632, 0.855, 0.7176], ["N", 0.3805, 0.6732, 0.7898], ["Ti", 0.8588, 0.0075, 0.6542], ["O", 0.8974, 0.8139, 0.9047], ["N", 0.8803, 0.679, 0.638], ["O", 0.8826, 0.1959, 0.8352], ["N", 0.7874, 0.4861, 0.7695], ["La", 0.4114, 0.5332, 0.7559], ["O", 0.4821, 0.9751, 0.9602], ["Ti", 0.1531, 0.1453, 0.945], ["O", 0.7981, 0.9753, 0.8993], ["Ti", 0.1097, 0.492, 0.6547], ["O", 0.1683, 0.3747, 0.6384], ["N", 0.3146, 0.6769, 0.8635], ["O", 0.4153, 0.5525, 0.9088], ["Ti", 0.271, 0.0547, 0.6671], ["N", 0.0323, 0.4788, 0.8879], ["O", 0.3959, 0.8856, 0.7437], ["La", 0.405, 0.5608, 0.6703], ["N", 0.4478, 0.1603, 0.6862], ["O", 0.6851, 0.7537, 0.7597], ["O", 0.6792, 0.2623, 0.8535], ["O", 0.6745, 0.6675, 0.6923], ["N", 0.041, 0.1863, 0.9145], ["Ti", 0.1901, 0.6073, 0.7901], ["N", 0.1077, 0.7579, 0.8668], ["La", 0.0291, 0.6914, 0.921], ["Ti", 0.8409, 0.8327, 0.9436], ["O", 0.4333, 0.6694, 0.7142], ["O", 0.3386, 0.1905, 0.6373], ["O", 0.8848, 0.5129, 0.8464], ["O", 0.0474, 0.6134, 0.6782], ["O", 0.8597, 0.3358, 0.7125], ["La", 0.8128, 0.5141, 0.7171], ["N", 0.8443, 0.6877, 0.959], ["O", 0.5923, 0.6589, 0.8577], ["O", 0.1502, 0.5039, 0.7543], ["O", 0.95, 0.4335, 0.6351], ["N", 0.3286, 0.1917, 0.9585], ["La", 0.1628, 0.4526, 0.9269], ["O", 0.1625, 0.4609, 0.6911], ["N", 0.7923, 0.2295, 0.9067], ["O", 0.6036, 0.2513, 0.6334], ["N", 0.6476, 0.3268, 0.9583], ["La", 0.4104, 0.0778, 0.9251], ["Ti", 0.5982, 0.381, 0.7747], ["La", 0.4253, 0.951, 0.7932], ["O", 0.1565, 0.0297, 0.9146], ["La", 0.7168, 0.2062, 0.6739], ["O", 0.5767, 0.0077, 0.7009], ["Ti", 0.1042, 0.9141, 0.718], ["La", 0.6083, 0.7491, 0.8097], ["Ti", 0.8502, 0.1214, 0.9248], ["Ti", 0.718, 0.6685, 0.6552], ["La", 0.8135, 0.6669, 0.8631]]}, "definitions": "The barrier for holes is the channel's valence edge less the insulator's, and that for electrons is the insulator's conduction edge less the channel's. By our own rule, the glass's valence edge passes over one filled level for every 20 anions, which in oxides usually puts it 0.2 to 0.7 eV under the highest, and with nitrogen can put it further. Its conduction edge passes over up to as many empty levels that are spread over fewer than ten atoms.", "run_times": ["r²SCAN and HSE06 on the channel's crystal (4 atoms): 11 s on 16 vCPUs (Intel Xeon).", "melt, quench and vibrations of the glass with PET-MAD, 6 runs (101 atoms): 1,423 to 3,233 s each on 4 vCPUs (AMD EPYC).", "r²SCAN relaxation of the glass in the DFT code, 6 runs (101 atoms): 284 to 689 s each on 16 vCPUs (AMD EPYC, Intel Xeon).", "levels of the glass in the DFT code, once with HSE06 and twice with dielectric-dependent PBE0, 6 runs (101 atoms): 313 to 1,144 s each on 16 vCPUs (AMD EPYC, Intel Xeon).", "melt and quench of the insulator on the channel with PET-MAD, 10 runs (282 atoms): 1,027 to 2,028 s each on 16 vCPUs (AMD EPYC).", "r²SCAN relaxation of the stack in the DFT code, 10 runs (372 atoms): 540 to 810 s each on 16 vCPUs (AMD EPYC, Intel Xeon)."]}